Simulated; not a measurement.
{"material": "amorphous Si₄₉H₂₄N₁₅C₁₂ at 2.322 g/cm³", "nominal_atomic_percent": {"C": 12.0, "H": 24.0, "N": 15.0, "Si": 49.0}, "how_its_cells_were_made": "Learned potentials (NEPs) cooled 6 melts of about 119 atoms (starting temperature 3200 to 4000 K) at 7 to 35 K/ps, at the stated density. Of several coolings of each, the amorphous one of lowest energy was annealed by the learned potential PET-MAD. The amorphous ones were 3 from NEP89 and 2 from the NEP fitted to PBEsol. VASP, in r²SCAN+rVV10 without spin, then relaxed each glass's atoms at 0 K. Springs hindered gas molecules from forming while it was hot. The density is an input. So fast a quench leaves far more dangling bonds than a real film has, and the composition may really crystallise or unmix.", "remarks": ["Some of these results are doubtful; see the notes after them."], "cell": "Number 1 of 5. One cell's values scatter about the glass's.", "atoms_in_the_cell": {"C": 14, "H": 28, "N": 18, "Si": 58}, "structure": {"method": "A learned potential's quench, last relaxed in r²SCAN+rVV10 by our DFT code.", "cubic_cell_side_angstrom": 11.411, "positions_angstrom": {"C": [[4.42, 0.16, 3.19], [5.23, 2.12, 11.2], [4.73, 11.02, 4.42], [7.13, 1.5, 2.2], [7.82, 5.08, 3.53], [8.15, 0.72, 11.33], [7.9, 3.16, 0.71], [10.36, 0.5, 3.32], [1.82, 8.32, 5.41], [8.0, 1.7, 0.99], [1.69, 9.82, 5.76], [11.28, 3.68, 2.01], [4.01, 5.03, 10.8], [9.48, 5.77, 0.07]], "H": [[11.17, 4.76, 1.89], [0.45, 6.75, 10.89], [8.4, 3.77, 1.46], [9.41, 0.58, 3.86], [8.48, 5.83, 11.04], [10.23, 1.16, 2.45], [10.83, 3.41, 2.97], [7.42, 5.5, 2.61], [11.15, 0.91, 3.95], [0.43, 0.93, 0.75], [7.56, 1.92, 3.12], [9.39, 5.49, 1.11], [8.13, 8.22, 3.78], [8.82, 5.48, 3.72], [9.95, 6.75, 0.01], [3.9, 9.81, 10.21], [10.22, 10.38, 10.92], [6.23, 6.0, 0.59], [1.74, 10.43, 4.85], [8.65, 7.19, 1.71], [5.4, 8.23, 10.85], [10.08, 5.03, 10.96], [6.79, 0.49, 2.39], [10.71, 3.19, 1.21], [1.51, 5.24, 0.45], [7.74, 10.76, 3.55], [8.18, 3.48, 11.12], [7.91, 4.0, 3.43]], "N": [[3.11, 1.35, 9.51], [1.81, 8.84, 0.06], [2.94, 0.09, 0.62], [7.86, 9.17, 10.92], [1.87, 1.64, 2.79], [4.13, 6.6, 2.04], [10.98, 6.41, 5.04], [5.62, 10.7, 0.43], [0.94, 10.23, 2.18], [9.22, 9.74, 1.8], [6.41, 8.53, 1.88], [2.51, 4.5, 2.88], [2.4, 2.87, 0.48], [5.17, 4.07, 2.02], [10.73, 8.95, 3.93], [3.67, 9.21, 1.94], [1.4, 7.41, 2.64], [4.82, 8.13, 4.3]], "Si": [[8.28, 8.61, 9.28], [2.27, 4.34, 10.96], [3.7, 2.52, 8.31], [1.49, 7.61, 10.3], [9.71, 7.17, 6.14], [2.55, 10.19, 10.69], [5.62, 1.68, 7.06], [8.91, 10.37, 0.22], [1.65, 3.22, 2.04], [10.66, 10.17, 2.75], [4.08, 3.82, 3.37], [9.18, 2.53, 6.16], [6.87, 4.5, 8.8], [4.9, 7.57, 8.31], [6.78, 5.43, 5.04], [3.43, 6.39, 9.6], [10.15, 7.34, 8.48], [0.34, 5.33, 6.29], [4.86, 8.1, 2.57], [3.4, 7.33, 4.97], [10.47, 5.01, 8.3], [8.58, 10.78, 8.26], [0.85, 3.75, 9.16], [3.41, 1.67, 11.19], [11.26, 1.43, 6.96], [6.26, 11.31, 8.49], [5.02, 3.65, 9.93], [11.36, 1.55, 9.32], [9.84, 9.34, 5.42], [6.29, 9.1, 0.23], [1.62, 3.17, 6.99], [4.89, 9.68, 7.45], [4.9, 5.47, 0.99], [6.65, 3.72, 6.62], [3.98, 0.77, 5.72], [2.69, 6.23, 2.98], [8.82, 3.25, 8.44], [4.67, 4.65, 5.5], [7.87, 0.6, 6.41], [1.84, 0.19, 9.04], [6.24, 0.56, 10.79], [3.4, 1.63, 3.66], [3.68, 6.08, 7.09], [5.54, 9.49, 5.17], [6.11, 2.82, 1.29], [1.66, 7.17, 6.95], [7.43, 7.21, 6.24], [0.49, 7.72, 4.2], [1.45, 0.39, 1.67], [7.73, 10.25, 4.95], [1.94, 8.84, 1.77], [8.14, 8.41, 2.32], [7.02, 6.82, 8.48], [0.64, 8.65, 8.41], [0.06, 10.41, 6.7], [9.08, 1.2, 9.7], [4.32, 10.75, 1.57], [2.81, 10.68, 7.05]]}}, "density": {"method": "It's an input.", "g_per_cm3": 2.32}, "pressure": {"method": "The static pressure at that density, in r²SCAN+rVV10 by our DFT code.", "known_error": "It was within 1.5 GPa of VASP's in 19 films. It depends on the quench, and isn't a prediction of a deposited film's stress.", "gpa": 0.7}, "thermal_conductivity": {"method": "Calculated by the harmonic theory of Allen and Feldman, in r²SCAN+rVV10 without spin, by our plane-wave PAW DFT code. That relaxed the cell's atoms again at its volume, to 0.003 eV/Å, and found its force constants by perturbation theory, at 500 eV and the k-point (¼, ¼, ¼). They were interpolated to 4×4×4 wavevectors. The long-ranged forces of the Born charges are left out in this cell, where the filled and empty levels at that k-point, which may be a defect's, lie within 0.5 eV, and the levels there are smeared by 0.05 eV. A mode's diffusivity sums its couplings to the others by the heat flux, and we gave that sum's delta function a Gaussian's standard deviation of 1.3 meV, which is four spacings of the lower half of the modes. The modes have Bose–Einstein statistics, and the structure is frozen at every temperature. Anharmonicity, the long free paths of sound waves, any electrons' heat and a film's interfaces are left out.", "known_error": "It failed its check, and can read far too low. For 17 films of silicon nitride, silicon and carbon at room temperature, it gave a median 0.7 of the measured value, and 0.4 to 1.0 for eight in ten. It told them apart no better than one constant does. Hydrogenated silicon came out at a third of the measured value, and a bulk diamond-like carbon at under a tenth. Three carbon films read 0.8 to 1.5 at room temperature, and 0.4 to 0.9 at 100 K.", "cautions": ["Some of these results are doubtful; see the notes after them."], "at_300_k_w_per_m_k": 0.673, "along_x_y_and_z_at_300_k_w_per_m_k": [0.622, 0.82, 0.577], "by_temperature_w_per_m_k": {"100 K": 0.362, "150 K": 0.496, "200 K": 0.58, "250 K": 0.636, "300 K": 0.673, "400 K": 0.718, "500 K": 0.743, "600 K": 0.757}, "notes_on_the_results": {"cautions": ["In this cell, halving or doubling the Gaussian changes the value at 100 K by 11%."]}}, "notes_on_the_results": {"remarks": ["1 of the 6 melts ended with crystallites or stacked layers, and is left out.", "The cells together hold free molecules, which a real film might lose: 2 CH4."]}, "run_times": ["r²SCAN+rVV10 relaxation, perturbation theory and Allen–Feldman sums in our DFT code (118 atoms): 645 s on 16 vCPUs (AMD EPYC)."]}